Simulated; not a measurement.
{"formula": "Ga4Al2Sn", "space_group": "P-1", "property": "plasma frequency and Fermi velocity", "method": {"name": "r²SCAN", "program": "Our DFT code and BoltzTraP2 26.3.1", "known_error": "In our tests on 28 metals, its plasma frequencies missed the measured ones by 13% in the median and were mostly too high, most of all in the magnets Fe and FeSn, at 1.7 and 2.6 times the measured."}, "notes": ["BoltzTraP2 interpolated the bands from 6296 irreducible k-points. The sums over the Fermi surface are at 300 K, without spin–orbit coupling. The plasma frequency is Drude's, unscreened. All electrons are taken to have one mean free path λ, which isn't calculated. Correlations that make electrons heavier are left out.", "The remaining notes are on the crystal's structure and ground state.", "r²SCAN puts grey tin, the reference for Sn, about 0.1 eV per atom too far below white tin, the metal (against the real difference in Mehl et al., arXiv:2010.07168). So a metal's formation energy can be about 0.1 eV too high for each Sn atom, as our fit to measured intermetallics also finds, with a wide scatter. That changes its energy above the hull only where elemental Sn is a competing phase."], "values": {"plasma_frequency_eV": 8.86, "rms_fermi_velocity_1e5_m_per_s": 12.2, "resistivity_times_mean_free_path_1e-16_ohm_m2": 8.14, "lowest_plasma_frequency_eV": 8.06, "highest_plasma_frequency_eV": 9.9, "resistivity_times_mean_free_path_along_best_axis_1e-16_ohm_m2": 6.74, "resistivity_times_mean_free_path_along_worst_axis_1e-16_ohm_m2": 9.35}, "structure": {"cell": {"a": 5.372, "b": 5.469, "c": 5.581, "alpha": 68.08, "beta": 65.94, "gamma": 65.55}, "sites": [["Ga", "2i", 0.2862, 1.0014, 0.4172], ["Ga", "2i", 0.2971, 0.4098, 0.9899], ["Al", "2i", 0.2576, 0.4919, 0.4889], ["Sn", "1a", 0, 0, 0]], "relaxed_in": "r²SCAN", "starting_structure": "a calculated one from the Alexandria database"}, "ground_state": {"method": "r²SCAN", "program": "our DFT code", "energy_above_hull_meV_per_atom": 145, "magnetic_order": "none"}, "repeats": [{"of": "a sum over the Fermi surface", "report": ["Fermi surface at 300 K, on the structure that our DFT code relaxed, by BoltzTraP2 on VASP's bands in r²SCAN without spin–orbit coupling.", "The plasma frequency is 9.89 eV at 8° from [111], 8.51 at 17° from the normal to the bc plane and 8.05 at 9° from [01−1], with a root mean square of 8.85. The root-mean-square velocity is 12.2 × 10⁵ m/s. On its own k-mesh and at 300 K, this sum has 0.38 states per eV and atom at the Fermi level.", "With one mean free path for all electrons, the resistivity times that path is 6.75 × 10⁻¹⁶ Ω m² at 10° from [111], 8.81 at 16° from the normal to the bc plane and 9.37 at 11° from [01−1], with a harmonic mean of 8.14.", "Each run chooses its own uniform k-mesh, which here has 12,584 points, so part of any difference from another run may be the mesh's."], "run_times": {"this_calculation": ["BoltzTraP2, band interpolation and Boltzmann transport, 3 runs (7 atoms, 7 bands): from 12 s (290 irreducible k-points) to 37 s (2,296 irreducible k-points) on 4 vCPUs (AMD EPYC), summing to 64 s.", "BoltzTraP2, band interpolation and Boltzmann transport (7 atoms, 7 bands, 6,296 irreducible k-points): 93 s on 32 vCPUs (AMD EPYC)."]}}], "notes_on_the_results": {"notes": ["The plasma frequency is 9.90 eV at 8° from [111], 8.51 at 18° from the normal to the bc plane and 8.06 at 9° from [01−1], with a root mean square of 8.86. On their own k-mesh, these sums have 0.38 states per eV and atom at the Fermi level.", "The resistivity times λ is 6.74 × 10⁻¹⁶ Ω m² at 10° from [111], 8.82 at 16° from the normal to the bc plane and 9.35 at 12° from [01−1], with a harmonic mean of 8.14."]}, "run_times": {"this_property": ["Our DFT code, r²SCAN single point with band energies, 9 runs (7 atoms, 392 k-points): from 12 s (bands at 290 k-points) to 29 s (bands at 2,296 k-points) on 16 vCPUs (AMD EPYC), summing to 2.7 min.", "BoltzTraP2, band interpolation and Boltzmann transport, 3 runs (7 atoms): from 14 s (7 bands, 290 irreducible k-points) to 44 s (8 bands, 2,296 irreducible k-points) on 4 vCPUs (AMD EPYC), summing to 76 s.", "BoltzTraP2, band interpolation and Boltzmann transport (7 atoms, 8 bands, 6,296 irreducible k-points): 1.7 min on 32 vCPUs (AMD EPYC).", "Together these used 1.7 vCPU-hours."]}}